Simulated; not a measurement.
{"formula": "PbMnNpO5", "space_group": "P-1", "property": "electric field gradients and quadrupole couplings", "method": {"name": "r²SCAN+U (U = 1.7 eV on Mn and 1 eV on Np)", "program": "dft", "known_error": "In our tests on 74 crystals, none a known magnet or with a U, 83 quadrupole couplings lay typically 10% from the measured ones, but small ones can be far off, and in four salts with nearly degenerate d orbitals Fe's Mössbauer splittings were mostly 1.6 to 3 times too large."}, "notes": ["The gradients are for atoms at rest. Vzz is the tensor's principal value of largest size. A coupling is the size of eQVzz/h, for the isotope's tabulated quadrupole moment Q (Stone, IAEA, INDC(NDS)-0833, 2021). A site's number counts its element's sites in the structure's order.", "Spin–orbit coupling is left out, which can move the gradients at and beside Pb and Np. In our tests it moved some heavy elements' by next to nothing, and Bi's in Bi₂Se₃ by over half.", "We haven't compared a gradient at Pb with measurement, so the known error doesn't cover it.", "The gradients are those of the magnetic state, whose order, uneven filling of the orbitals or slight distortion can give a site a gradient or an asymmetry that the structure's symmetry forbids. Where it makes a site's atoms differ, the largest is given. An NQR line leaves out the hyperfine field of that order, which would split it.", "The remaining notes are on the crystal's structure and ground state.", "The ground state's moments on neptunium are the spins alone, without the orbital moments that spin–orbit coupling brings. The real moments on neptunium, and their order, may be quite different, or they may vanish.", "In our tests on oxides, the gap in r²SCAN with a U missed measured ones by 0.5 eV on average, and was about as often too wide as too narrow.", "With spin–orbit coupling a gap in r²SCAN+U is usually too narrow, so it needn't be nearer the real one than the gap without.", "r²SCAN+U can choose the wrong magnetic order, or give one to a crystal that really has none."], "caution": "Some of these results are doubtful; see the notes after them.", "values": {"sites": {"Pb": {"Vzz_1e21_V_per_m2": -18.9, "asymmetry": 0.58}, "Mn": {"Vzz_1e21_V_per_m2": -3.0, "asymmetry": 0.78, "Vzz_axis": "at 51° to its shortest bond (to O)", "isotope": "55Mn", "quadrupole_coupling_size_MHz": 24.0, "highest_NQR_line_MHz": 6.57}, "Np1": {"Vzz_1e21_V_per_m2": null}, "Np2": {"Vzz_1e21_V_per_m2": null}, "O1": {"Vzz_1e21_V_per_m2": -3.09, "asymmetry": 0.34, "isotope": "17O", "quadrupole_coupling_size_MHz": 1.91, "highest_NQR_line_MHz": 0.561}, "O2": {"Vzz_1e21_V_per_m2": -3.97, "asymmetry": 0.14, "isotope": "17O", "quadrupole_coupling_size_MHz": 2.46, "highest_NQR_line_MHz": 0.734}, "O3": {"Vzz_1e21_V_per_m2": 4.24, "asymmetry": 0.37, "isotope": "17O", "quadrupole_coupling_size_MHz": 2.63, "highest_NQR_line_MHz": 0.768}, "O4": {"Vzz_1e21_V_per_m2": -3.34, "asymmetry": 0.38, "isotope": "17O", "quadrupole_coupling_size_MHz": 2.07, "highest_NQR_line_MHz": 0.604}, "O5": {"Vzz_1e21_V_per_m2": -3.41, "asymmetry": 0.99, "isotope": "17O", "quadrupole_coupling_size_MHz": 2.11, "highest_NQR_line_MHz": 0.559}}}, "structure": {"cell": {"a": 5.926, "b": 6.326, "c": 7.954, "alpha": 100.39, "beta": 110.08, "gamma": 108.38}, "sites": [["Pb", "2i", 0.081, 0.4432, 0.7575], ["Mn", "2i", 0.3984, 0.0307, 0.7077], ["Np", "1a", 0, 0, 0], ["Np", "1h", 0.5, 0.5, 0.5], ["O", "2i", 0.2058, 0.8507, 0.1718], ["O", "2i", 0.2068, 0.3519, 0.2238], ["O", "2i", 0.2699, 0.093, 0.9089], ["O", "2i", 0.2701, 0.6949, 0.5425], ["O", "2i", 0.2926, 0.2511, 0.5749]], "relaxed_in": "r²SCAN+U (U = 1.7 eV on Mn and 1 eV on Np)", "starting_structure": "a calculated one from the Alexandria database"}, "ground_state": {"method": "r²SCAN+U", "program": "dft", "energy_above_hull_meV_per_atom": 108, "magnetic_order": "ferromagnetic"}, "notes_on_the_results": {"notes": ["In 10²¹ V/m², Vzz comes out as −18.8 (asymmetry 0.98) at Np1 and −28.4 (asymmetry 0.57) at Np2. That isn't given as a value, since the f shell may be partly filled, and this calculation can't be relied on for which of its orbitals are filled.", "By Löwdin's projections, Mn's d orbitals hold 5.21 electrons, and dxy + dx²−y² − (dxz + dyz)/2 − dz² is −0.02, with z along the axis of Vzz. These counts move charge from anions to cations, so they compare only between sites with like neighbours, and to about 0.03 electron. A positive imbalance makes Vzz more positive, but uneven p orbitals, which aren't counted, often outweigh it.", "Where the asymmetry is near 1, Vzz's sign and axis say little.", "The remaining notes are on the crystal's structure and ground state.", "The crystal's relaxation began in space group C2/c with 16 atoms in the primitive cell, and didn't keep that symmetry.", "The gap depends on the magnetic order: on the k-points of the final runs in r²SCAN+U, an order with opposed spins at +6.9 meV per Mn or Np atom has a gap about 0.3 eV wider than the given order's.", "The electrons with a U may settle in several states, and this is the lowest that a search found in this cell. An order of f orbitals can distort a crystal far more here than it really does."]}, "run_times": {"this_property": ["r²SCAN+U single point with electric field gradients (32 atoms, 90 k-points, spin-polarised): 3.5 min on 16 vCPUs (Intel Xeon).", "r²SCAN+U single point (32 atoms, 90 k-points, spin-polarised): 5.0 min on 16 vCPUs (Intel Xeon).", "Together these used 2.3 vCPU-hours."]}}